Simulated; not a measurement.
{"material": "amorphous SiO₂/largely crystalline HfO₂ with an oxide layer of 75% Yb and 25% Sr", "family": "dipole layers between amorphous silica and largely crystalline hafnia", "design": {"dopant": "Yb", "codopant": "Sr", "share": 25}, "added_cations_1e14_per_cm2": {"Sr": 1.81, "Yb": 5.44}, "method": "Learned potentials made this structure. NEP89 quenched the two films, and PET-MAD relaxed them, and then, with every mass set to 25 u, melted the middle of the stack at 5000 K, held it at 3200 K for 4.5 ps, cooled it to 1400 K in 9 ps and then to 100 K, and relaxed it. r²SCAN in VASP at 420 eV (PAW, Γ point, dipole correction) then relaxed it for up to 12 steps, towards 0.12 eV/Å. Atoms tagged 0 stayed where the potentials put them, and those tagged 2 moved as one body. A threshold shift is the vacuum step of a blank, which is the same stack with a layer of HfO₂, less this stack's. The learned potential is poor for open 4f shells, so it melted Lu in place of Yb, and only the DFT relaxation tells the two apart. There Yb is trivalent, with its 4f electrons held in the core, so their levels are left out of the gap. Our DFT code has no PAW file of Eu, Gd or Yb with 4f in the core, so VASP calculated these cells. The undoped ones are our DFT code's.", "check_against_measurements": "This method missed its check: for six elements, differences between mean shifts were 0.32 V off, where 0.25 was allowed and predicting no change gives 0.44. That supports a large change's direction, and not its size. The other quantities are unchecked. Measured with Sr alone, in other stacks: the most negative of five caps of unknown dose (Kirsch et al., Applied Physics Letters, 2008), whose shifts were 0.25 to 0.6 V in size (Sivasubramani et al., VLSI Symposium 2007). No measured shift was compared for Yb.", "limits": "There is no silicon channel, gate metal or fixed charge, and the layer was put at the interface by hand. The potentials have no explicit long-range electrostatics. PET-MAD's energies favour large dipoles more than r²SCAN's do, so it probably exaggerates differences between layers. The slab's free faces can set its gap. The melt's height is fixed by an assumed volume for each oxide, which the added thickness mostly repeats.", "note": "This is one small glass. Its step scatters from glass to glass by 0.6 to 1.2 V, depending on the layer, so only the mean of many is a prediction. A state's shares are of its weight inside VASP's PAW spheres, and another division would give other shares.", "zero_of_the_shifts": "The blank only adds HfO₂ to HfO₂, which should shift nothing, yet its vacuum step lies 0.26 ± 0.05 V from that of the stack with no layer, for an unknown cause. So the zero of these shifts is unsure by about that much, and those from the blank were mostly more negative than the measured ones.", "threshold_shift_of_all_cells_V": {"mean": -0.468, "standard_error": 0.078, "cells": 127, "mean_from_the_stack_with_no_layer": -0.205}, "r2SCAN": {"vacuum_step_hafnia_less_silica_eV": -0.7, "slab_gap_eV": 4.347, "highest_filled_state_shares": {"O": 0.92, "Si": 0.0, "Hf": 0.07, "Yb": 0.01, "Sr": 0.0}, "lowest_empty_state_shares": {"O": 0.14, "Si": 0.0, "Hf": 0.85, "Yb": 0.01, "Sr": 0.0}, "threshold_shift_V": -0.926, "largest_force_left_eV_per_angstrom": 0.158, "dopants": {"Sr": {"effective_coordination_number": 5.8, "oxygen_bond_angstrom": 2.595, "share_of_its_oxygens_on_Si": 0.86, "share_of_its_oxygens_on_Hf": 0.21}, "Yb": {"effective_coordination_number": 4.87, "oxygen_bond_angstrom": 2.191, "share_of_its_oxygens_on_Si": 0.64, "share_of_its_oxygens_on_Hf": 0.61}}, "Si_O_Si_bridges": 37, "oxygens_on_one_Si": 22, "O_O_bonds": 0}, "structure_from_the_learned_potentials": {"cell_angstrom": [10.5, 10.5, 29.0], "elements": "O Si O O O O O O O O O O O Si Si Si O O Si Si O O O O Si Si O Si Si O Si O Si O O O O Si O Si Si O O O Si O O O O O Si O O O O O O O Si O Si O Si O O Si Si Si Si O O O O Hf O O O Hf O O O Hf O O Hf O O Hf Hf O O Hf O O O O Hf O O O O Hf Hf O Hf O Hf Hf O Hf O O O Hf O O Hf O O Hf O O O Hf Hf O Hf O O O O Hf Hf O O Hf O O O O O Hf O O O O Yb O Yb O Yb O Yb O O Yb Sr Yb O Sr O O O", "tags": "1001100011101111001100100000111001101100011111010110100111100001110011001211212221112211222111111221212222212112122211212211211122122112211122211111111111111111111", "positions_angstrom": [[8.047, 5.406, 16.234], [8.002, 7.991, 5.994], [7.133, 3.147, 7.364], [7.79, 6.676, 9.499], [1.237, 6.758, 10.391], [8.863, 3.274, 5.457], [6.727, 7.056, 5.607], [1.797, 2.548, 8.443], [2.41, 8.283, 13.695], [1.837, 2.989, 17.454], [1.38, 8.407, 15.981], [3.029, 1.208, 6.529], [7.154, 9.118, 12.595], [5.84, 9.874, 11.988], [8.11, 3.162, 13.755], [1.625, 6.733, 16.174], [7.755, 9.486, 5.332], [6.931, 1.698, 5.108], [4.58, 4.924, 11.412], [6.84, 5.293, 15.189], [6.109, 5.636, 7.74], [7.339, 0.576, 7.468], [0.67, 4.362, 9.602], [2.779, 5.827, 8.345], [5.842, 5.8, 6.152], [6.678, 1.872, 8.235], [9.803, 2.257, 7.912], [6.895, 0.259, 5.909], [4.588, 8.98, 9.417], [2.603, 0.597, 17.856], [3.06, 1.966, 17.02], [10.271, 7.116, 8.125], [10.006, 3.238, 6.594], [9.137, 0.099, 13.347], [5.148, 3.396, 11.595], [5.298, 10.439, 5.911], [5.784, 5.49, 10.411], [6.361, 2.325, 11.39], [10.113, 4.796, 7.04], [2.876, 5.554, 6.745], [8.895, 7.682, 8.783], [6.852, 2.09, 9.841], [7.683, 2.722, 12.228], [3.233, 8.825, 10.229], [0.044, 7.638, 11.059], [7.514, 4.728, 13.774], [8.03, 8.326, 7.578], [3.109, 4.9, 10.726], [1.516, 6.285, 6.16], [5.736, 9.639, 10.379], [7.984, 9.688, 13.988], [4.183, 9.732, 8.077], [5.827, 0.978, 12.133], [0.881, 2.665, 5.945], [4.234, 6.1, 6.022], [9.504, 8.426, 10.06], [3.116, 6.137, 15.73], [5.259, 7.602, 8.982], [1.919, 5.423, 9.722], [3.01, 3.944, 6.552], [10.464, 6.344, 6.701], [6.355, 4.455, 5.337], [4.367, 0.51, 7.115], [7.433, 2.528, 15.068], [0.123, 1.938, 10.597], [6.221, 6.355, 9.131], [2.219, 2.569, 6.864], [7.271, 3.165, 5.752], [0.386, 2.727, 9.237], [6.394, 6.862, 14.881], [9.401, 7.14, 5.695], [5.075, 1.674, 8.017], [6.229, 8.168, 18.142], [9.209, 10.068, 23.464], [6.022, 5.192, 18.428], [8.695, 8.369, 14.682], [5.708, 8.604, 22.071], [9.205, 8.534, 19.51], [2.209, 0.827, 21.884], [2.209, 3.352, 22.073], [7.459, 0.861, 23.84], [4.322, 9.0, 17.878], [2.368, 8.756, 18.79], [5.487, 4.566, 15.65], [7.458, 7.486, 22.361], [3.957, 6.112, 23.832], [2.148, 0.477, 12.989], [2.503, 10.112, 14.932], [2.209, 10.069, 23.466], [3.96, 8.92, 23.892], [9.207, 0.821, 21.882], [5.751, 6.739, 19.555], [7.32, 2.074, 20.22], [0.908, 4.933, 19.903], [9.557, 1.329, 17.651], [8.996, 6.621, 18.465], [6.143, 0.508, 19.726], [3.959, 0.862, 23.836], [2.209, 8.602, 22.074], [7.552, 7.372, 20.324], [5.709, 6.078, 21.879], [2.123, 3.36, 19.496], [3.958, 2.237, 22.365], [9.208, 3.347, 22.076], [5.709, 4.821, 23.461], [7.456, 3.671, 23.891], [3.957, 7.488, 22.363], [9.487, 5.347, 19.843], [7.458, 8.92, 23.888], [2.613, 9.332, 12.008], [0.846, 0.434, 15.38], [0.46, 3.668, 23.891], [9.153, 3.614, 19.047], [5.71, 10.07, 23.464], [9.21, 8.599, 22.073], [0.456, 6.11, 23.841], [9.256, 1.528, 19.549], [3.484, 2.001, 20.153], [9.212, 6.071, 21.88], [2.372, 0.052, 19.892], [2.203, 6.076, 21.882], [3.959, 3.671, 23.891], [3.369, 4.872, 19.184], [2.227, 6.688, 19.45], [0.458, 7.482, 22.366], [0.504, 6.131, 15.167], [4.402, 4.968, 17.331], [3.539, 1.344, 15.56], [0.459, 8.918, 23.892], [7.458, 6.112, 23.832], [4.09, 6.954, 17.963], [2.208, 4.82, 23.464], [7.458, 2.234, 22.366], [0.329, 7.416, 20.256], [3.992, 7.318, 20.359], [0.459, 2.234, 22.365], [5.708, 3.354, 22.07], [4.069, 9.096, 15.88], [7.913, 10.146, 19.714], [0.638, 2.112, 20.244], [5.711, 0.828, 21.884], [9.209, 4.819, 23.465], [0.456, 0.859, 23.836], [0.21, 10.152, 19.567], [9.226, 8.92, 17.564], [5.686, 0.367, 17.77], [0.357, 10.161, 17.302], [9.772, 6.823, 12.212], [4.321, 7.267, 14.372], [1.37, 6.284, 17.68], [7.872, 7.521, 16.72], [9.716, 3.013, 13.821], [0.067, 1.41, 12.698], [0.67, 8.894, 11.871], [4.338, 9.972, 19.825], [0.124, 7.796, 13.998], [9.766, 3.562, 16.537], [5.868, 1.341, 15.901], [4.581, 9.202, 12.758], [7.371, 6.627, 12.279], [4.669, 5.91, 12.672], [4.374, 2.843, 17.377], [6.84, 10.251, 14.949]]}, "structure_after_r2SCAN": {"cell_angstrom": [10.5, 10.5, 29.0], "elements": "O Si O O O O O O O O O O O Si Si Si O O Si Si O O O O Si Si O Si Si O Si O Si O O O O Si O Si Si O O O Si O O O O O Si O O O O O O O Si O Si O Si O O Si Si Si Si O O O O Hf O O O Hf O O O Hf O O Hf O O Hf Hf O O Hf O O O O Hf O O O O Hf Hf O Hf O Hf Hf O Hf O O O Hf O O Hf O O Hf O O O Hf Hf O Hf O O O O Hf Hf O O Hf O O O O O Hf O O O O Yb O Yb O Yb O Yb O O Yb Sr Yb O Sr O O O", "tags": "1001100011101111001100100000111001101100011111010110100111100001110011001211212221112211222111111221212222212112122211212211211122122112211122211111111111111111111", "positions_angstrom": [[8.106, 5.757, 16.074], [8.002, 7.991, 5.994], [7.133, 3.147, 7.364], [7.855, 6.613, 9.482], [1.212, 6.801, 10.347], [8.863, 3.274, 5.457], [6.727, 7.056, 5.607], [1.797, 2.548, 8.443], [2.513, 8.53, 13.641], [2.011, 3.406, 17.321], [1.505, 8.839, 15.895], [3.029, 1.208, 6.529], [7.314, 9.392, 12.457], [5.924, 10.04, 11.918], [8.159, 3.446, 13.656], [1.687, 7.154, 16.122], [7.755, 9.486, 5.332], [6.931, 1.698, 5.108], [4.556, 5.05, 11.416], [6.931, 5.685, 14.997], [6.109, 5.636, 7.74], [7.339, 0.576, 7.468], [0.669, 4.395, 9.575], [2.779, 5.827, 8.345], [5.842, 5.8, 6.152], [6.678, 1.872, 8.235], [9.803, 2.257, 7.912], [6.895, 0.259, 5.909], [4.684, 8.999, 9.393], [2.706, 0.988, 17.698], [3.205, 2.356, 16.876], [10.271, 7.116, 8.125], [10.006, 3.238, 6.594], [9.351, 0.258, 13.23], [5.132, 3.524, 11.574], [5.298, 10.439, 5.911], [5.737, 5.627, 10.404], [6.356, 2.474, 11.365], [10.113, 4.796, 7.04], [2.876, 5.554, 6.745], [8.895, 7.682, 8.783], [6.842, 2.179, 9.824], [7.672, 2.906, 12.189], [3.392, 8.675, 10.251], [0.106, 7.771, 11.018], [7.581, 5.016, 13.615], [8.03, 8.326, 7.578], [3.079, 4.96, 10.746], [1.516, 6.285, 6.16], [5.779, 9.802, 10.308], [8.101, 9.97, 13.855], [4.183, 9.732, 8.077], [5.81, 1.13, 12.093], [0.881, 2.665, 5.945], [4.234, 6.1, 6.022], [9.484, 8.481, 10.038], [3.13, 6.488, 15.675], [5.497, 7.732, 8.892], [1.907, 5.461, 9.72], [3.01, 3.944, 6.552], [10.464, 6.344, 6.701], [6.355, 4.455, 5.337], [4.367, 0.51, 7.115], [7.461, 2.913, 15.003], [0.206, 2.007, 10.641], [6.272, 6.377, 9.109], [2.219, 2.569, 6.864], [7.271, 3.165, 5.752], [0.395, 2.755, 9.249], [6.578, 7.252, 14.593], [9.401, 7.14, 5.695], [5.075, 1.674, 8.017], [6.409, 8.529, 18.003], [9.403, 10.453, 23.296], [6.152, 5.534, 18.287], [8.794, 8.71, 14.644], [5.902, 8.99, 21.903], [9.387, 8.93, 19.344], [2.403, 1.213, 21.716], [2.404, 3.738, 21.905], [7.653, 1.247, 23.672], [4.497, 9.354, 17.774], [2.575, 9.133, 18.703], [5.482, 5.15, 15.45], [7.652, 7.871, 22.193], [4.151, 6.497, 23.664], [2.409, 0.655, 12.846], [2.668, 10.413, 14.812], [2.403, 10.455, 23.298], [4.154, 9.305, 23.724], [9.401, 1.207, 21.713], [5.948, 7.09, 19.41], [7.498, 2.449, 20.055], [1.073, 5.314, 19.818], [9.68, 1.758, 17.495], [9.172, 6.994, 18.299], [6.322, 0.878, 19.589], [4.153, 1.247, 23.668], [2.403, 8.988, 21.906], [7.747, 7.744, 20.168], [5.904, 6.464, 21.711], [2.269, 3.757, 19.383], [4.153, 2.622, 22.197], [9.403, 3.733, 21.908], [5.903, 5.206, 23.293], [7.65, 4.057, 23.723], [4.151, 7.874, 22.195], [9.67, 5.75, 19.704], [7.652, 9.305, 23.72], [2.751, 9.455, 11.929], [0.98, 0.829, 15.093], [0.654, 4.054, 23.723], [9.349, 4.008, 18.934], [5.904, 10.456, 23.296], [9.404, 8.984, 21.905], [0.65, 6.495, 23.673], [9.422, 1.92, 19.404], [3.655, 2.413, 19.984], [9.406, 6.457, 21.712], [2.531, 0.445, 19.73], [2.397, 6.462, 21.714], [4.153, 4.056, 23.722], [3.496, 5.266, 19.048], [2.396, 7.089, 19.357], [0.652, 7.868, 22.198], [0.513, 6.577, 15.163], [4.512, 5.345, 17.226], [3.638, 1.688, 15.42], [0.653, 9.304, 23.724], [7.652, 6.498, 23.664], [4.278, 7.318, 17.811], [2.402, 5.206, 23.296], [7.652, 2.62, 22.198], [0.501, 7.812, 20.113], [4.204, 7.702, 20.196], [0.653, 2.619, 22.197], [5.903, 3.739, 21.902], [4.222, 9.454, 15.776], [8.099, 10.53, 19.563], [0.816, 2.466, 20.087], [5.905, 1.213, 21.716], [9.403, 5.205, 23.296], [0.651, 1.245, 23.668], [0.362, 10.542, 19.342], [9.37, 9.317, 17.41], [5.844, 0.704, 17.646], [0.439, 10.616, 17.088], [9.844, 7.071, 12.249], [4.43, 7.446, 14.294], [1.474, 6.74, 17.644], [8.038, 7.864, 16.604], [9.763, 3.274, 13.733], [0.287, 1.626, 12.812], [0.827, 9.046, 11.709], [4.502, 10.398, 19.679], [0.209, 8.192, 13.905], [9.88, 4.032, 16.415], [5.96, 1.649, 15.779], [4.724, 9.277, 12.686], [7.44, 6.904, 12.138], [4.636, 6.057, 12.653], [4.552, 3.21, 17.174], [6.965, 10.646, 14.737]]}, "run_times": ["melt and quench of 2 cells with the learned potential PET-MAD, 64 runs (163 atoms): 2,283 to 5,986 s each on 4 vCPUs (AMD EPYC, Intel Xeon).", "r²SCAN relaxation in VASP, 127 runs (163 atoms): 1,312 to 5,011 s each on 16 vCPUs (AMD EPYC, Intel Xeon).", "HSE06 single point in VASP, 4 runs (163 atoms): 970 to 1,998 s each on 16 vCPUs (AMD EPYC)."]}